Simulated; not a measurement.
{"formula": "CuInW2O8", "space_group": "C2/c", "property": "point defect", "of": {"defect": "Sn on In's site"}, "method": {"name": "HSE06 supercell at one k-point, with the atoms held where r²SCAN left them after a search in PBEsol, and corrected for its size", "program": "VASP 6.6.1, with our DFT code for the band gap and the permittivities, and pydefect 0.10.1 for the correction"}, "notes": ["Charges from +1 to −1 were calculated, in a supercell of 96 atoms whose images lie 9.9 Å apart. There, at one mean-value k-point, away from Γ, VASP relaxed eleven defect structures with PBEsol, and then, with r²SCAN, the best at each charge that the defect held. A relaxation stops, often at its first step in the second functional, once it is predicted to gain under 4 meV more in the first or 8 meV in the second, and that gain is counted. One that runs out of steps may have up to 50 meV left. The size correction (after Kumagai and Oba) uses a static permittivity of 14 to 22 by axis.", "Only the nearest neighbours are listed, so longer bonds may be left out.", "The remaining notes are on the crystal's structure and ground state.", "r²SCAN puts Cu's and Ag's filled d levels too high, so such a compound's gap is typically 0.8 to 1.5 eV too narrow, and can close."], "caution": "Some of these results are doubtful; see the notes after them.", "structure": {"cell": {"a": 9.583, "b": 11.667, "c": 4.97, "beta": 91.46}, "sites": [["Cu", "4e", 0, 0.1554, 0.25], ["In", "4e", 0, 0.6619, 0.25], ["W", "8f", 0.2412, 0.0883, 0.7474], ["O", "8f", 0.1187, 0.1877, 0.5963], ["O", "8f", 0.1292, 0.3178, 0.1024], ["O", "8f", 0.1454, 0.4474, 0.5618], ["O", "8f", 0.1419, 0.0502, 0.0563]], "relaxed_in": "r²SCAN", "starting_structure": "a measured one from the Crystallography Open Database"}, "values": {"host_band_gap_eV": 1.68, "stable_charges": null, "transition_levels": [{"charges": "+1/-1", "above_valence_band_eV": null, "below_conduction_band_eV": null}]}, "ground_state": {"method": "r²SCAN", "program": "our DFT code", "energy_above_hull_meV_per_atom": 0, "magnetic_order": "none"}, "notes_on_the_results": {"notes": ["VASP then ran HSE06 on two of the defect's structures and on the perfect cell, with the atoms held. Those are the states that were stable in r²SCAN or might become so, and the hybrid hasn't tested any other charge. The valence-band top is the perfect cell's highest level, moved by r²SCAN's step from its k-point to the true top, and the gap of 1.7 eV is HSE06's by our DFT code. These values leave out spin–orbit coupling, which hardly changes the ground state's gap.", "As the Fermi level rises through the gap, the defect's charge seems to go from +1 to −1. (+1/−1) isn't settled: at a charge of 0, not every starting structure settled in the search for a distortion that traps its electron. Whatever that state's energy, the charges +1 and −1 cross 1.17 eV above the valence-band top and 0.51 eV below the conduction-band bottom, so the donor level is at least that deep. The charge of −1 may not be stable at all, since the state at a charge of 0 may lie lower.", "Counting from the valence-band top, the study from r²SCAN's energies, in the same gap, has (+1/−1) unsettled at 1.18 eV.", "At a charge of +1, it has 6 O at 2.06 to 2.15 Å, where In had 6 O at 2.12 to 2.24 Å. At a charge of −1, it has 6 O at 2.22 to 2.37 Å, where In had 6 O at 2.12 to 2.24 Å.", "Not every starting structure settled in the search for a distortion that traps an electron at a charge of +1, so a lower state at a charge of 0 may have been missed."], "on_the_method": {"known_error": "Twenty donors' levels were 0.13 eV from measured ones on average, but the eight deeper than 0.1 eV were 0.3 off and the worst 1.2."}}, "run_times": {"this_property": ["Our DFT code, r²SCAN single point (24 atoms, 36 k-points): 14 s on 4 vCPUs (AMD EPYC).", "Our DFT code, HSE06 single point with band energies (24 atoms, 54 k-points, bands at 4 k-points): 4.3 min on 16 vCPUs (AMD EPYC).", "Our DFT code, r²SCAN single point with band energies (24 atoms, 90 k-points, bands at 4 k-points): 10 s on 16 vCPUs (AMD EPYC).", "Our DFT code, r²SCAN DFPT Γ-point phonons, permittivity and Born charges with their ground state (24 atoms, 80 k-points, further k-points of its own for the field's response): 4.9 min on 16 vCPUs (AMD EPYC).", "pydefect, finite-size charge corrections, 18 runs: 2 to 3 s each on 4 vCPUs, summing to 38 s.", "Its runs, timed or not, include those on the perfect crystal, and the semilocal search for the defect's structures."]}}